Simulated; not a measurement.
{"formula": "Pr2TiO5", "space_group": "Pnma", "property": "surface energy and band edges", "of": {"face": "(0 0 1)", "termination": "O, with Pr at 0.13 Å beneath it as cut"}, "method": {"name": "r²SCAN on a slab, with HSE06 for the band edges that are marked so", "program": "our DFT code", "known_error": "In our tests on ten faces, ionisation energies were on average 0.4 eV off in HSE06 and 0.8 in r²SCAN, and up to 1.1 and 1.7 too low (MgO), and seven faces' affinities 0.3 and 0.4 eV off on average, and up to 0.9 and 1.2; the surface energy is untested."}, "notes": ["The band edges are the crystal's own, and leave out the face's states in the gap.", "The cut breaks 9.5 Pr–O (2.39 to 2.53 Å) and 4.7 Ti–O (1.90 Å) bonds per nm², for the two new faces together.", "The band edges leave out the 4f levels of Pr, which may really lie in the gap and set the ionisation energy or the affinity.", "The slab is bare and stoichiometric. A learned potential (PET-OMat) chose its cut and starting positions, from which r²SCAN relaxed it, with its middle held. A reconstruction may have been missed.", "The remaining notes are on the crystal's structure and ground state.", "Pr is calculated as trivalent, with its 4f electrons held in the core, so their moment and levels are left out. Its PAW file is pslibrary's, regenerated with an added f projector that was set by agreement with VASP.", "Pr's filled 4f level can really lie above the anions' bands, and narrow the gap greatly.", "The gap in r²SCAN is usually too narrow, unless a real 4f level lies inside it."], "structure": {"cell": {"a": 10.866, "b": 3.878, "c": 11.531}, "sites": [["Pr", "4c", 0.1031, 0.25, 0.2186], ["Pr", "4c", 0.138, 0.25, 0.5562], ["Ti", "4c", 0.1852, 0.25, 0.8744], ["O", "4c", 0.0264, 0.25, 0.8392], ["O", "4c", 0.2229, 0.25, 0.0338], ["O", "4c", 0.2641, 0.25, 0.3772], ["O", "4c", 0.2695, 0.25, 0.7299], ["O", "4c", 0.4907, 0.25, 0.1036]], "relaxed_in": "r²SCAN", "starting_structure": "a calculated one from the Materials Project", "slab": {"atoms": 64, "thickness_A": 23.1, "surface_cell": {"a": 3.88, "b": 10.87, "gamma": 90.0}}}, "values": {"surface_energy_J_per_m2": 1.35, "ionisation_energy_eV": 5.49, "electron_affinity_eV": 1.63, "ionisation_energy_hse06_eV": 6.2, "electron_affinity_hse06_eV": 1.03, "gap_at_face_eV": 3.03, "filled_surface_states_above_valence_top_eV": 0.3, "empty_surface_states_below_conduction_bottom_eV": 0.55, "tensile_surface_stress_averaged_over_directions_N_per_m": 1.9, "outer_atoms_move_out_from_slab_middle_A": {"O": 0.0}}, "ground_state": {"method": "r²SCAN", "program": "our DFT code", "energy_above_hull_meV_per_atom": 0, "magnetic_order_without_4f_moments": "none"}, "run_times": {"this_property": ["The learned potential PET-OMat, first guess at the structure, which DFT may not use (32 atoms): 16 s on 4 vCPUs (AMD EPYC).", "The learned potential PET-OMat, screening and relaxations of candidate slabs, 4 runs: from 2.2 min (at most 128 atoms, 1 face) to 19 min (at most 128 atoms, 14 faces) on 16 vCPUs, summing to 29 min.", "Our DFT code, r²SCAN relaxation in a fixed cell, 8 runs (cell with vacuum): from 22 s (32 atoms, 10 k-points, 7 steps) to 6.2 min (192 atoms, 4 k-points, 7 steps) on 16 vCPUs, summing to 18 min.", "Our DFT code, r²SCAN single point, 6 runs: from 20 s (32 atoms, 28 k-points) to 5.0 min (128 atoms, 4 k-points, cell with vacuum) on 4 vCPUs, summing to 8.2 min.", "Our DFT code, r²SCAN single point, 9 runs (cell with vacuum): from 35 s (128 atoms, 2 k-points) to 3.1 min (192 atoms, 4 k-points) on 16 vCPUs (Intel Xeon), summing to 12 min.", "Our DFT code, r²SCAN single point with band energies, 4 runs (cell with vacuum): from 2.3 min (64 atoms, 12 k-points, bands at 21 k-points) to 8.9 min (160 atoms, 4 k-points, bands at 12 k-points) on 16 vCPUs (Intel Xeon), summing to 21 min.", "Our DFT code, r²SCAN single point with band energies, 2 runs (32 atoms, bands at 1 k-point): 27 s (12 k-points) and 36 s (24 k-points) on 4 vCPUs (Intel Xeon).", "Our DFT code, HSE06 single point with band energies (32 atoms, 12 k-points, bands at 2 k-points): 4.5 min on 16 vCPUs (Intel Xeon).", "Our DFT code, HSE06 single point, 3 runs (cell with vacuum): from 96 min (128 atoms, 2 k-points) to 2.0 h (96 atoms, 4 k-points) on 32 vCPUs (Intel Xeon), summing to 5.5 h.", "Our DFT code, HSE06 single point (32 atoms, 8 k-points, cell with vacuum): 9.8 min on 16 vCPUs (Intel Xeon).", "Together these used 203 vCPU-hours.", "These runs were for 4 cuts of its faces together."]}}